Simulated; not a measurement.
{"material": "A free film of antipolar orthorhombic (Pbca) HfO2 with (100) faces, 6 layers of cations thick, in a 2×1 cell, at its crystal's own lattice, bare", "series": ["A free film of antipolar orthorhombic (Pbca) HfO2 with (100) faces, 6 layers of cations thick, at its crystal's own lattice, bare. What changes is the cell, in which a larger one allows more reconstructions.", "A free film of a compound in the phase antipolar orthorhombic (Pbca) with (100) faces, 6 layers of cations thick, in a 2×1 cell, at its crystal's own lattice, bare. What changes is the compound."], "method": "Plane-wave PAW DFT in VASP 6.6.1, with static nuclei and a 600 eV cutoff, on a neutral periodic film of Hf24O48 with 14 Å of vacuum and a dipole correction. It was cut from the crystal's r²SCAN+rVV10 structure (indexed on a cell of 9.976, 5.215 and 5.042 Å at 90.0°, 90.0° and 90.0°), with a face of 10.083 × 5.215 Å at 90.0°. Energies are on a 1×2 k-mesh that is shifted off Γ. Levels are on a 1×2 one with Γ, which can miss a band's edge, and so are HSE06's energies, as differences from r²SCAN+rVV10's. One-shot HSE06 is HSE06's energy and levels on r²SCAN+rVV10's orbitals, without self-consistency. There is no vibrational energy, substrate or electrode. The learned potential PET-MAD, with an electrostatic term of ours, relaxed 498 arrangements of a face on 2 cuts of the crystal, with the inside held, and then 55 whole films. It also relaxed 4 starts made from the forms that like films take at another thickness or strain, in a smaller cell or in a like compound. With steps from PET-MAD, r²SCAN+rVV10 relaxed 3 structures, and this is the lowest that keeps the phase. The others ended +0.06 and +0.08 eV from it. No larger cell was searched, and no other phase unless this film or a like one fell into it. Every atom was free, with no symmetry. The other functionals' values are single points on that structure and on its crystal's. By our own marks, a film keeps its phase if at most a twentieth of its middle layers' bonds break, as few are new, and as vectors they lie within 0.35 Å of the crystal's on average. A bond that moves by over 1.2 Å counts as broken.", "known_errors": ["r²SCAN+rVV10's bare surface energies, as means over Wulff shapes, against 17 measured on oxides, nearly all by calorimetry on powders: 28% off on average (our mark is 25%), and 7 are too large in size; the changes between them are 79% off (mark 50%), and 37 of 49 go the right way. This missed our marks. The measurements disagree too: monoclinic ZrO2 has 3.45 J/m² by its heat of solution (Radha et al., 2009), and 1.93 by that of adsorbing water (Drazin and Castro, 2015).", "r²SCAN+rVV10's shifts of the outer atoms, against 18 from diffraction on TiO2, Al2O3, MgO and ZnO: 64% off on average (our mark is 40%), and 12 are too large in size; 16 of 18 have the right sign. This missed our marks.", "The crystals' ionisation energies in HSE06, one-shot or self-consistent, against 9 from photoemission on oxides and GaN: 7% off on average (our mark is 10%), and 3 are too large in size; the changes between them are 71% off (mark 50%), and 24 of 27 go the right way. This missed our marks.", "A search with twice the effort, from another seed, found a lower form, by over 0.02 J/m², in 0 of 40 bare films that keep their phase. The largest gain was 0.00 J/m², or 0% of their mean surface energy.", "The records give the forms so found, but a film with no such start may have missed as much.", "In PBEsol, Quantum ESPRESSO's energies for each area differ from VASP's by 1.1% on average, in 82 of our bare films.", "On average over the 348 of our bare HfO2 films that had both, one-shot HSE06 differs from self-consistent HSE06 by 0.3% in the energy for each area, +0.05 eV (+0.6%) in the ionisation energy and +0.13 eV (+2.5%) in the gap.", "Another code, our DFT code, with its own PAW files, puts the polar, antipolar and tetragonal crystals' r²SCAN+rVV10 energies over the monoclinic's within 2.1 meV per cation of VASP's, and within 3.5%."], "doubts": ["Some of these results are doubtful; see the notes after them."], "thickness_at_the_crystal's_density_nm": 1.5, "r²SCAN+rVV10_phase": "Of the 80 bonds that its middle has as cut, it has broken 0, and it has made 0 new. As vectors they lie 0.13 Å from the crystal's. The coordination there is 6.8. So it keeps its phase.", "energies": {"about": "The film's energy over that of its crystal, for the area of its two faces, so it's their mean.", "surface_energy_J_per_m2": {"r²SCAN+rVV10": 2.244, "r²SCAN": 1.951, "PBEsol": 1.819, "LDA": 2.089, "one-shot HSE06": 1.762, "HSE06": 1.755, "spread_as_percent_of_the_main_value": 22}, "the_compound's_usual_phase": "monoclinic (P2₁/c)", "the_film's_energy_over_that_phase's_crystal_meV_per_cation": {"r²SCAN+rVV10": 637.7, "r²SCAN": 577.8, "PBEsol": 539.7, "LDA": 600.4, "one-shot HSE06": 538.9, "HSE06": 538.0}, "its_own_crystal's_part_of_that_meV_per_cation": {"r²SCAN+rVV10": 24.0, "r²SCAN": 44.1, "PBEsol": 42.3, "LDA": 28.9, "one-shot HSE06": 56.9, "HSE06": 57.8}}, "r²SCAN+rVV10_stress": {"about": "The film's stress beyond its crystal's, as the mean of its two faces. It's positive where a face would shrink, and x is along the cell's first axis.", "surface_stress_N_per_m": {"xx": -1.46, "yy": -0.05, "xy": -3.25}}, "levels_eV": {"the_top's_vacuum_over_the_bottom's": {"r²SCAN+rVV10": 0.0, "r²SCAN": 0.0, "PBEsol": 0.0, "LDA": 0.0, "HSE06": 0.0}, "about_the_edges": "Against the vacuum beside each face. The film's own edges are its last filled and first empty levels, wherever in the film they lie. The crystal's edges are those of the bulk, placed by the mean potential at the middle layers' cations, so they leave out surface states and confinement.", "the_film's_own_edges": {"r²SCAN+rVV10": {"top": {"ionisation_energy": 8.11, "electron_affinity": 3.75}, "bottom": {"ionisation_energy": 8.11, "electron_affinity": 3.75}, "gap": 4.36}, "one-shot HSE06": {"top": {"ionisation_energy": 8.88, "electron_affinity": 3.31}, "bottom": {"ionisation_energy": 8.88, "electron_affinity": 3.31}, "gap": 5.57}, "HSE06": {"top": {"ionisation_energy": 8.87, "electron_affinity": 3.43}, "bottom": {"ionisation_energy": 8.87, "electron_affinity": 3.43}, "gap": 5.44}}, "the_crystal's_edges": {"r²SCAN+rVV10": {"top": {"ionisation_energy": 8.68, "electron_affinity": 3.76}, "bottom": {"ionisation_energy": 8.68, "electron_affinity": 3.76}, "gap": 4.92}, "one-shot HSE06": {"top": {"ionisation_energy": 9.44, "electron_affinity": 3.26}, "bottom": {"ionisation_energy": 9.44, "electron_affinity": 3.26}, "gap": 6.18}, "HSE06": {"top": {"ionisation_energy": 9.48, "electron_affinity": 3.39}, "bottom": {"ionisation_energy": 9.48, "electron_affinity": 3.39}, "gap": 6.09}}}, "r²SCAN+rVV10_structure": {"about": "Coordinations are Hoppe's effective ones, with their weighted bond lengths. An anion's charge is Bader's, with its hydrogens'. A face's anions are those down to 1.2 Å under its outer layer of cations.", "space_group_within_0.05_A": "P-1", "its_cut_leaves_two_like_faces": true, "the_crystal": {"coordination": 6.9, "bond_A": 2.132, "bader_charge_e": 2.66, "anions": ["16 O on 3 cations at 2.10 Å, -1.32 e", "16 O on 4 cations at 2.17 Å, -1.34 e"]}, "layers_of_cations_from_the_top": {"coordination": [5.1, 6.5, 6.8, 6.8, 6.5, 5.1], "bond_A": [2.053, 2.121, 2.13, 2.13, 2.121, 2.053], "bader_charge_e": [2.57, 2.65, 2.66, 2.66, 2.65, 2.57]}, "spacings_between_them_A": [2.429, 2.674, 2.311, 2.673, 2.429], "their_changes_from_the_crystal's_percent": [5.6, -0.6, 0.5, -0.6, 5.6], "each_face's_anions_and_any_foreign_ones_inside": {"top": ["4 O on 2 cations at 1.96 Å, -1.22 e", "1 O on 3 cations at 2.12 Å, -1.34 e", "2 O on 4 cations at 2.21 Å, -1.37 e"], "bottom": ["4 O on 2 cations at 1.96 Å, -1.22 e", "1 O on 3 cations at 2.12 Å, -1.34 e", "2 O on 4 cations at 2.21 Å, -1.37 e"]}, "cell_A": [[10.083, 0.0, 0.0], [0.0, 5.215, 0.0], [0.0, 0.0, 29.0]], "fractional_positions": {"O": "0.2888 0.8614 0.7592; 0.0058 0.8616 0.7570; 0.5106 0.2815 0.7514; 0.7889 0.3061 0.7446; 0.2668 0.3866 0.6955; 0.4983 0.7572 0.6846; 0.7532 0.7583 0.6845; 0.0080 0.7201 0.6732; 0.2454 0.8808 0.6706; 0.0002 0.2269 0.6695; 0.7468 0.2344 0.6600; 0.4992 0.2623 0.6599; 0.6887 0.6176 0.6017; 0.1849 0.6189 0.6003; 0.4434 0.8672 0.5992; 0.9244 0.8397 0.5955; 0.9531 0.3292 0.5779; 0.4323 0.3814 0.5734; 0.1978 0.1278 0.5731; 0.6823 0.1195 0.5704; 0.2514 0.7408 0.5084; 0.0010 0.7542 0.5078; 0.7503 0.7328 0.5078; 0.5015 0.7621 0.5068; 0.9986 0.2375 0.4932; 0.7497 0.2668 0.4922; 0.4991 0.2454 0.4922; 0.2487 0.2587 0.4916; 0.8177 0.8801 0.4296; 0.3022 0.8718 0.4269; 0.0678 0.6181 0.4266; 0.5469 0.6704 0.4221; 0.5756 0.1600 0.4045; 0.0567 0.1324 0.4008; 0.3152 0.3806 0.3997; 0.8113 0.3820 0.3983; 0.0009 0.7374 0.3401; 0.7533 0.7653 0.3400; 0.4999 0.7727 0.3305; 0.2547 0.1188 0.3294; 0.4921 0.2795 0.3268; 0.7468 0.2413 0.3155; 0.0018 0.2424 0.3154; 0.2333 0.6129 0.3045; 0.7112 0.6935 0.2554; 0.9895 0.7181 0.2486; 0.4943 0.1381 0.2430; 0.2113 0.1382 0.2408", "Hf": "0.1541 0.6797 0.7249; 0.3853 0.0787 0.7155; 0.8830 0.0246 0.7142; 0.6340 0.4436 0.7087; 0.3647 0.5603 0.6357; 0.8780 0.5119 0.6346; 0.6233 0.9564 0.6324; 0.0935 0.9779 0.6254; 0.6187 0.4678 0.5420; 0.3766 0.0403 0.5406; 0.1266 0.4620 0.5394; 0.8686 0.0303 0.5374; 0.6315 0.9693 0.4626; 0.3735 0.5376 0.4606; 0.1234 0.9592 0.4594; 0.8814 0.5318 0.4580; 0.4066 0.0217 0.3746; 0.8768 0.0432 0.3676; 0.6220 0.4878 0.3653; 0.1354 0.4392 0.3643; 0.8661 0.5561 0.2914; 0.6171 0.9750 0.2858; 0.1148 0.9208 0.2845; 0.3460 0.3199 0.2751"}}, "notes_on_the_results": {"doubts": ["It isn't the lowest form, as in the face's smallest cell a film that we count as having left this phase lies 0.24 J/m² lower in r²SCAN+rVV10."]}, "run_times": ["a crystal's r²SCAN+rVV10 relaxation in VASP, with steps from PET-MAD, 3 runs (12 to 24 atoms): 415 to 482 s each on 16 vCPUs (AMD EPYC).", "a search of the faces with the learned potential PET-MAD, 6 runs (36 to 72 atoms): 131 to 350 s each on 16 vCPUs (AMD EPYC, Intel Xeon).", "a film's r²SCAN+rVV10 relaxation in VASP, with steps from PET-MAD, 10 runs (36 to 72 atoms): 342 to 1,116 s each on 16 vCPUs (AMD EPYC).", "relaxations with the learned potential PET-MAD, 9 runs (36 to 72 atoms): 31 to 121 s each on 8 vCPUs (AMD EPYC).", "a film's single points in VASP, in r²SCAN+rVV10, r²SCAN, PBEsol and the LDA, with Bader's charges by critic2 (72 atoms): 1,456 s on 16 vCPUs (AMD EPYC).", "a film's one-shot HSE06 single point in VASP, after one in r²SCAN+rVV10 (72 atoms): 753 s on 16 vCPUs (Intel Xeon).", "a film's HSE06 single point in VASP, after one in r²SCAN+rVV10 (72 atoms): 3,397 s on 32 vCPUs (AMD EPYC).", "a crystal's single points in VASP, in r²SCAN+rVV10, r²SCAN, PBEsol and the LDA, with Bader's charges by critic2, 3 runs (12 to 48 atoms): 176 to 512 s each on 16 vCPUs (AMD EPYC).", "a crystal's one-shot HSE06 single point in VASP, after one in r²SCAN+rVV10, 2 runs (24 to 48 atoms): 238 to 400 s each on 16 vCPUs (AMD EPYC).", "a crystal's HSE06 single point in VASP, after one in r²SCAN+rVV10, 3 runs (12 to 48 atoms): 583 to 3,796 s each on 32 vCPUs (AMD EPYC).", "a crystal's one-shot HSE06 single point in VASP, after one in r²SCAN+rVV10 (12 atoms): 135 s on 8 vCPUs (AMD EPYC).", "a crystal's r²SCAN+rVV10 relaxation in VASP, with steps from PET-MAD, 6 runs (12 atoms): 264 to 519 s each on 8 vCPUs (AMD EPYC)."]}